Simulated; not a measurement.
{"formula": "Ti2S", "space_group": "Pnnm", "property": "band gap", "method": {"name": "HSE06, without phonons or spin–orbit coupling", "program": "dft", "known_error": "In our tests HSE06 closed several narrow gaps, of up to 0.3 eV, and an optical one of 0.75 eV. A zero can also be false where the real crystal has a lower symmetry."}, "notes": ["The calculation keeps the crystal's symmetry, so it could miss a gap that needs orbitals or charges to order, or atoms to pair."], "caution": "The crystal's structure or ground state is in some doubt; see the notes after the results.", "values": {"band_gap_eV": 0.0}, "measured": ["Measured: band gap 0 eV (metallic, no gap)."], "structure": {"cell": {"a": 11.335, "b": 13.991, "c": 3.315}, "sites": [["Ti", "4g", 0.0301, 0.1105, 0], ["Ti", "4g", 0.0894, 0.5793, 0], ["Ti", "4g", 0.3104, 0.7086, 0], ["Ti", "4g", 0.3472, 0.48, 0], ["Ti", "4g", 0.3813, 0.9224, 0], ["Ti", "4g", 0.4113, 0.2434, 0], ["S", "4g", 0.0662, 0.2939, 0], ["S", "4g", 0.1857, 0.8509, 0], ["S", "4g", 0.2541, 0.089, 0]], "relaxed_in": "r²SCAN", "starting_structure": "a measured one from the Crystallography Open Database"}, "ground_state": {"method": "r²SCAN", "program": "dft", "energy_above_hull_meV_per_atom": 0, "band_gap_eV": 0.0, "magnetic_order": "none"}, "notes_on_the_results": {"notes": ["The remaining notes are on the crystal's structure and ground state.", "Learned potentials relaxed some other structures of this formula and put them higher, and DFT didn't calculate them, so one may still be lower."]}, "run_times": {"this_property": ["HSE06 single point with band energies (36 atoms, 32 k-points, bands at 6 k-points): 8.3 min on 32 vCPUs (Intel Xeon).", "HSE06 single point (36 atoms, 32 k-points): 6.6 min on 32 vCPUs (AMD EPYC).", "Together these used 7.9 vCPU-hours."]}}